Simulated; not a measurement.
{"formula": "Rb4CdCl6", "space_group": "R-3c", "property": "orbital make-up of the electronic states", "method": {"name": "r²SCAN+rVV10, with Löwdin's projections of the states", "program": "our DFT code", "known_error": "In our tests on 61 crystals, our DFT code and VASP agreed within 0.05 eV on a centre and 1 point on a share nine times in ten, but another choice of orbitals often changes a share by 10 to 60% of itself, and typically moves a centre by 0.1 eV, or by 0.3 for an early metal's d and 0.7 for a metal's p."}, "notes": ["Our DFT code projects the states on free atoms' orbitals, made orthogonal by Löwdin's method, and our own script averages over energy, so counts and shares are approximate.", "A shell's centre is the mean energy of the middle 80% of its filled states, over all its element's atoms, and its marks are the means around their 10% and 90% points. Its count includes its share of the bonds, so a formally empty shell has one too.", "In our tests against measurement (in arXiv:1505.05245 and arXiv:2007.11150), r²SCAN put the d states of Zn and Cd 1.6 to 3.2 eV too high.", "Energies are from the valence-band top, and states are counted down to −17 eV. A shell may have gaps between its marks, so its centre is a mean and needn't be a level. Weight in a distant band can pull a mark far out, and the centre too.", "The shares of the highest filled and the lowest empty state are means over any states that are degenerate with them. Those within 0.3 eV can differ, since a flatter band nearby can outweigh that state.", "These states are calculated without spin–orbit coupling, which would split Rb 4p.", "The remaining notes are on the crystal's structure and ground state.", "The gap of a halide in r²SCAN+rVV10 is typically 25 to 35% too narrow, by our tests."], "caution": "Some of these results are doubtful; see the notes after them.", "values": {"filled_shells": {"Rb 4p": {"electrons_per_atom": 6.0, "centre_eV": -8.43, "lower_mark_eV": -8.5, "upper_mark_eV": -8.3}, "Cd 4d": {"electrons_per_atom": 10.0, "centre_eV": -6.21, "lower_mark_eV": -6.3, "upper_mark_eV": -5.9}, "Cl 3p": {"electrons_per_atom": 5.8, "centre_eV": -0.83, "lower_mark_eV": -2.0, "upper_mark_eV": -0.2}}, "shares_within_0.3_eV_of_the_valence_band_top_percent": {"Cl 3p": 96, "Cd 4d": 3, "the rest": 1}, "shares_within_0.3_eV_of_the_conduction_band_bottom_percent": {"Cl 3p": 12, "the rest": 88}, "shares_of_the_highest_filled_state_percent": {"Cl 3p": 94, "Cd 4d": 5, "the rest": 1}, "shares_of_the_lowest_empty_state_percent": {"Cl 3p": 9, "the rest": 91}}, "structure": {"cell": {"a": 12.319, "c": 15.5}, "sites": [["Rb", "6a", 0, 0, 0.25], ["Rb", "18e", 0.374, 0, 0.25], ["Cd", "6b", 0, 0, 0], ["Cl", "36f", 0.0281, 0.1884, 0.401]], "relaxed_in": "r²SCAN+rVV10", "starting_structure": "a measured one from the Crystallography Open Database"}, "ground_state": {"method": "r²SCAN+rVV10", "program": "our DFT code", "energy_above_hull_meV_per_atom": 0, "magnetic_order": "none"}, "notes_on_the_results": {"notes": ["The highest energy at which Rb 4p holds most of the states is −8.24 eV, and the next band begins 1.95 eV above that.", "The rest of the states lies in shells that aren't named, such as most elements' outer s, or in no orbital, as between the atoms. At the conduction-band bottom it is so large that the named shells are a poor description. Most metals' empty p shells aren't projected on, so their neighbours' counts and shares take in part of that weight."]}, "run_times": {"this_property": ["Our DFT code, r²SCAN+rVV10 single point with density of states (22 atoms, 3×3×3 k-mesh, 7×7×7 k-mesh for the density of states): 30 s on 16 vCPUs (AMD EPYC)."]}}